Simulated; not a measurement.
{"formula": "Tb", "space_group": "R-3m", "property": "Bader charges", "method": {"name": "r²SCAN, with Bader's analysis of the density", "program": "our DFT code", "known_error": "In our tests on ten compounds of lanthanides with 4f in the core, our DFT code's charge on the lanthanide was 0.03 to 0.08 e higher than VASP's, and no other element's differed by more."}, "notes": ["Sites are numbered by element in the order of the structure's list, and are given only where an element's atoms differ by 0.05 e or more.", "A Bader charge is not an oxidation state: in a salt it's usually smaller, and in an alloy it also counts how the atoms share the space.", "Our own script averages the atoms' charges, and gives any maximum of the density on a bond between two like atoms of a non-metal or metalloid to those atoms.", "Electrons between the atoms, as in an electride, count as an atom's unless the density has a maximum there.", "The remaining notes are on the crystal's structure and ground state.", "Tb is calculated as trivalent, with its 4f electrons held in the core, so their moment and levels are left out. Its PAW file is pslibrary's, regenerated with an added f projector that was set by agreement with VASP.", "r²SCAN can give a metal moments that are too large, or that the real one lacks, and can choose the wrong order."], "values": {"mean_charges_e": {"Tb": 0.0}, "charges_of_unlike_sites_e": {"Tb1": 0.12, "Tb2": -0.06}, "mean_basin_volumes_Å3": {"Tb": 32.5}}, "structure": {"cell": {"a": 3.61, "c": 25.948}, "sites": [["Tb", "3a", 0, 0, 0], ["Tb", "6c", 0, 0, 0.2224]], "relaxed_in": "r²SCAN", "starting_structure": "a calculated one from the Materials Project"}, "ground_state": {"method": "r²SCAN", "program": "our DFT code", "energy_above_hull_meV_per_atom": 0, "magnetic_order_without_4f_moments": "antiferromagnetic"}, "run_times": {"this_property": ["Our DFT code, r²SCAN single point with Bader charges, 2 runs (3 atoms, 2,700 k-points, spin-polarised): 3.0 to 4.7 min each on 4 vCPUs (AMD EPYC)."]}}